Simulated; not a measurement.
{"formula": "CsCuZrSe3", "space_group": "Cmcm", "property": "Seebeck coefficient against doping and temperature", "of": {"carriers": "holes"}, "method": {"name": "Boltzmann equation at a constant relaxation time, on HSE06's bands with spin–orbit coupling, as our own script fitted them to its levels and r²SCAN's", "program": "The DFT code and BoltzTraP2 26.3.1", "known_error": "In our tests on 16 doped crystals with gaps under 1 eV in r²SCAN, it missed 66 measured coefficients by 20 μV/K in the median, and nine in ten by under 70. Our checks add no k-points between the lines that a note describes, so a value can occasionally be off by several times what they show, above all where many bands cross near an edge, as in a supercell."}, "notes": ["Each mass is that of one parabolic band with as many holes and the same conductivity or Seebeck coefficient. Those are of the holes alone, and count the undoped crystal's own among them.", "While one sign of carrier conducts, the coefficient depends on how the relaxation time changes with energy, and not on its length. The second set of values has scattering in proportion to the density of states, which in doped crystals missed measurements by more, nearly always falling short, and sometimes had the wrong sign.", "The highest power factor is sought among the dopings of 10¹⁷ to 10²¹ per cm³ that give the coefficient the carriers' own sign, and leave the Fermi level within 0.5 eV of the gap.", "Doping only moves the Fermi level in the static crystal's bands, which is crude at 10²¹ per cm³. Phonon drag and polarons are left out, and whether the crystal can be so doped or so heated isn't calculated.", "The remaining notes are on the crystal's structure and ground state.", "r²SCAN+rVV10 puts Cu's and Ag's filled d levels too high, so such a compound's gap is typically 0.6 to 1.1 eV too narrow, and can close."], "caution": "Some of these results are doubtful; see the notes after them.", "structure": {"cell": {"a": 3.902, "b": 15.871, "c": 10.21}, "sites": [["Cs", "4c", 0, 0.2556, 0.25], ["Cu", "4c", 0, 0.534, 0.25], ["Zr", "4a", 0, 0, 0], ["Se", "4c", 0, 0.9418, 0.25], ["Se", "8f", 0, 0.3854, 0.5511]], "relaxed_in": "r²SCAN+rVV10", "starting_structure": "a measured one from the Crystallography Open Database"}, "values": {"net_doping_per_cm3": [1e+18, 1e+19, 1e+20, 1e+21], "seebeck_coefficient_microvolt_per_K": {"300 K": [441, 250, 91, 28], "600 K": [532, 335, 151, 50], "900 K": [460, 384, 196, 68]}, "seebeck_coefficient_with_scattering_by_density_of_states_microvolt_per_K": {"300 K": [378, 189, 63, 6], "600 K": [479, 284, 113, 9], "900 K": [493, 335, 150, 16]}, "seebeck_coefficient_by_axis_microvolt_per_K": {"a": {"300 K": [442, 250, 92, 19], "600 K": [531, 334, 149, 36], "900 K": [408, 378, 189, 53]}, "b": {"300 K": [397, 203, 37, 22], "600 K": [474, 277, null, null], "900 K": [null, 336, null, null]}, "c": {"300 K": [444, 252, 93, 41], "600 K": [537, 340, 157, 67], "900 K": [576, 398, 210, 86]}}, "conductivity_over_relaxation_time_1e18_per_ohm_m_s": {"300 K": [0.07, 0.69, 6.0, 36], "600 K": [0.06, 0.6, 5.5, 36], "900 K": [0.066, 0.53, 5.0, 35]}, "conductivity_over_relaxation_time_by_axis_1e18_per_ohm_m_s": {"a": {"300 K": [0.14, 1.4, 12, 60], "600 K": [0.12, 1.2, 11, 59], "900 K": [0.13, 1.1, 9.8, 57]}, "b": {"300 K": [0.0058, 0.053, 0.26, 1.3], "600 K": [0.0033, 0.031, null, null], "900 K": [null, 0.022, null, null]}, "c": {"300 K": [0.064, 0.63, 5.7, 48], "600 K": [0.057, 0.56, 5.2, 47], "900 K": [0.06, 0.52, 5.0, 46]}}, "undoped_seebeck_coefficient_microvolt_per_K": {"600 K": 129, "900 K": 60}, "undoped_seebeck_coefficient_with_scattering_by_density_of_states_microvolt_per_K": {"600 K": 652, "900 K": 407}, "undoped_seebeck_coefficient_by_axis_microvolt_per_K": {"a": {"600 K": -55, "900 K": -81}, "b": {"600 K": null, "900 K": null}, "c": {"600 K": 841, "900 K": 604}}, "undoped_conductivity_over_relaxation_time_1e18_per_ohm_m_s": {"600 K": 0.00097, "900 K": 0.036}, "undoped_conductivity_over_relaxation_time_by_axis_1e18_per_ohm_m_s": {"a": {"600 K": 0.0023, "900 K": 0.085}, "b": {"600 K": null, "900 K": null}, "c": {"600 K": 0.00058, "900 K": 0.021}}, "undoped_carriers_of_each_sign_per_cm3": {"600 K": 9600000000000000.0, "900 K": 3.9e+17}, "fermi_level_below_the_valence_band_top_eV": {"300 K": [-0.07, 0.0, 0.1, 0.44], "600 K": [-0.19, -0.07, 0.08, 0.43], "900 K": [-0.33, -0.16, 0.04, 0.41]}, "conductivity_mass_in_electron_masses": {"300 K": [0.4, 0.41, 0.47, 0.78], "600 K": [0.47, 0.47, 0.52, 0.79], "900 K": [0.53, 0.53, 0.57, 0.81]}, "seebeck_mass_in_electron_masses": {"300 K": [0.67, 0.68, 0.7, 0.95], "600 K": [0.67, 0.67, 0.66, 0.84], "900 K": [0.67, 0.67, 0.67, 0.77]}, "highest_power_factor_over_relaxation_time_1e10_W_per_m_K2_s": {"300 K": 5.7, "600 K": 12, "900 K": 20}, "doping_at_that_power_factor_per_cm3": {"300 K": 4e+19, "600 K": 9e+19, "900 K": 2e+20}, "seebeck_coefficient_at_that_power_factor_microvolt_per_K": {"300 K": 141, "600 K": 162, "900 K": 159}, "gap_of_these_bands_eV": 0.95}, "ground_state": {"method": "r²SCAN+rVV10", "program": "dft", "energy_above_hull_meV_per_atom": 0, "magnetic_order": "none"}, "notes_on_the_results": {"notes": ["The bands are r²SCAN's, corrected by a fit to HSE06's own levels at 39 k-points. Near the edges the fit misses a point that is left out of it by about 2 meV, on average.", "The bands have a gap of 0.95 eV, against a gap of 0.48 eV in r²SCAN with spin–orbit coupling.", "Within 0.3 eV of their top, the valence bands have maxima at Γ (one valley).", "The sums count the calculated bands' states within 1.2 eV of the band edges, with BoltzTraP2's limit on the Fermi function's argument (fd._FD_XMAX) set to 60. For the second set, our script finds the mean squared velocity at each energy in bins of 0.005 meV, on up to eight randomly shifted k-meshes.", "BoltzTraP2 interpolated the bands from 227 k-points that symmetry leaves distinct, and misses further points near the edges by about 1 meV. The crystal's lattice planes lie up to 10.2 Å apart, so each k-point near a band edge was put on a line of 12 across the zone, at right angles to those planes. As a check, the sums were repeated with lines of half as many, and with a Fourier series that is smoother from one line to the next, each time with other random shifts. That changes the given tables of Seebeck coefficients and conductivities by 5% or less, with a coefficient's size taken as at least 86 μV/K and at most 500. The values along an axis are null wherever it conducts under 2% as well as the best, since the fit's errors of a few meV can exceed the bands' own dispersion along it.", "The undoped crystal's own electrons and holes change the coefficient by 10 μV/K or more up to 10¹⁸ per cm³ at 900 K, and the second set's often at heavier doping and lower temperature too. Those values hang on the gap, and on giving electrons and holes the same relaxation time.", "The undoped values hang on the gap, and the coefficient above all on the assumption that electrons and holes have the same relaxation time. At 600 K they hold only for a perfect crystal, since a real one's defects can outnumber so few carriers. At 300 K so few carriers cross the gap that they aren't given.", "The values without an axis are for grains of all orientations side by side. It can conduct under 5% as well along b as it does at best, so the coefficient there is of little use, and a few carriers of the other sign can set it."]}, "run_times": {"this_property": ["r²SCAN single point, 2 runs (12 atoms): 14 s (48 k-points) and 19 s (120 k-points) on 4 vCPUs (AMD EPYC).", "r²SCAN single point with band energies (12 atoms, 80 k-points, bands at 99 k-points): 15 s on 16 vCPUs (AMD EPYC).", "r²SCAN single point with band energies (12 atoms, 80 k-points, bands at 8 k-points): 19 s on 4 vCPUs (AMD EPYC).", "r²SCAN+SOC single point with band energies, 6 runs (12 atoms, 81 k-points): from 9 s (bands at 5 k-points) to 42 s (bands at 46 k-points) on 16 vCPUs, summing to 2.7 min.", "Gaussian-process model of a hybrid's correction to the bands, 3 runs: 1 to 2 s each on 4 vCPUs (AMD EPYC), summing to 4 s.", "HSE06+SOC single point with band energies, 4 runs (12 atoms, 20 k-points, light settings): from 1.8 min (bands at 6 k-points) to 2.1 min (bands at 9 k-points) on 32 vCPUs (Intel Xeon), summing to 7.8 min.", "r²SCAN+SOC single point with band energies (12 atoms, 81 k-points, bands at 83 k-points): 9.7 min on 16 vCPUs (Intel Xeon).", "BoltzTraP2, band interpolation and Boltzmann transport, 3 runs (12 atoms, 9 bands): from 7 s (173 irreducible k-points) to 8 s (227 irreducible k-points) on 4 vCPUs (AMD EPYC), summing to 23 s.", "BoltzTraP2, band interpolation and search for valleys (12 atoms, 9 bands, 150 irreducible k-points): 4 s on 4 vCPUs (AMD EPYC).", "Together these used 7.6 vCPU-hours."]}}